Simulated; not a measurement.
{"material": "amorphous Y₀.₇Nb₀.₃O₁.₈ on 4H-SiC", "family": "amorphous insulators on GaN and silicon carbide", "design": {"channel": "4H-SiC", "host": "Y", "guest": "Nb", "share": 0.3, "nitrogen": 0}, "what": "one cell of amorphous Y₀.₇Nb₀.₃O₁.₈", "formula": "Nb11Y25O65", "method": "Quenched from the melt with the learned potential PET-MAD, which also gave the vibrations, and relaxed with its cell in r²SCAN (our DFT code). The gap with vibrations is from one snapshot, so its difference from the gap at rest is noisy. A gap is at Γ. It passes over one filled level for every 20 anions, and up to as many empty ones that are spread over fewer than ten atoms. The optical permittivity is from r²SCAN in VASP.", "check_against_measurements": {"summary": "Barriers for holes were compared with 18 photoemission values from three groups, mostly of simple oxides on GaN. A change of insulator within one group's values was 0.63 eV off, against 1.03 eV for predicting no change, but among the metal oxides alone it was hardly better than predicting no change. Barriers for electrons failed the same check (1.6 eV off, no better than no change), and oxynitrides, the interface's own dipole and the other properties are unchecked.", "properties": {"barrier for holes": {"bar": "missed, with an error in a change of 0.63 eV, where 0.5 was allowed and predicting no change gives 1.03", "least_change_taken_as_resolved": "0.65 eV"}}, "failed": {"barrier for electrons": "an error in a change of 1.63 eV, against a bar of 0.50 and 1.60 for predicting no change"}}, "known_limit": "Against 12 measured cases on GaN and SiC, ten of this method's conduction edges were within about 0.8 eV, as often high as low. MgO's was about 3 eV too low, and that of an oxide of Al and Ti 1.5 eV too high. So a change in the barrier for electrons between insulators was no better than predicting none.", "caveats": ["By our own rule, a cell is partly crystallised if its cations' strongest Bragg peak is over half a perfect crystal's. Glassy ones have 0.15 to 0.4 of it, and some lie between.", "The hybrid's gaps of these glasses can miss those of real films by about 2 eV either way. Silica's is 9.9 eV against a measured 8.9 (Afanas'ev and Stesmans, 2000), and MgO's barriers on GaN are 2.3 eV for holes and 0.1 for electrons, against a measured 1.2 and 2.8 (Supardan and colleagues, 2019)."], "quench_ps": 14.1, "partly_crystallised": false, "density_g_cm3": 4.838, "optical_permittivity_zz": 3.863, "gap_ev": {"r2scan": 3.943, "hse06": 4.999, "dielectric_dependent_pbe0": 5.85, "dielectric_dependent_pbe0_with_vibrations": 5.654}, "cations": {"Nb": {"anions_around": 5.636, "median_bond_angstrom": 1.966}, "Y": {"anions_around": 6.56, "median_bond_angstrom": 2.298}}, "largest_force_left_ev_angstrom": 0.04, "structure_from_learned_potential": {"lattice_angstrom": [[11.428, 0.0, 0.0], [0.0, 11.428, 0.0], [0.0, 0.0, 11.428]], "sites_fractional": [["O", 0.2557, 0.1354, 0.3134], ["Nb", 0.8748, 0.7955, 0.4648], ["Y", 0.6054, 0.818, 0.1489], ["Y", 0.6525, 0.5509, 0.8849], ["O", 0.8927, 0.8657, 0.3189], ["O", 0.5173, 0.1694, 0.0398], ["O", 0.0072, 0.8419, 0.0327], ["Nb", 0.5311, 0.1234, 0.5349], ["Nb", 0.2747, 0.5188, 0.5431], ["Y", 0.1728, 0.8631, 0.8823], ["O", 0.1813, 0.5515, 0.2341], ["O", 0.8357, 0.3725, 0.7318], ["Y", 0.3802, 0.9066, 0.6274], ["Y", 0.9385, 0.4736, 0.8661], ["O", 0.6672, 0.7346, 0.9789], ["O", 0.0796, 0.1491, 0.4741], ["O", 0.7306, 0.9706, 0.1435], ["O", 0.7763, 0.4593, 0.0065], ["Y", 0.0841, 0.6997, 0.6394], ["O", 0.9944, 0.859, 0.5613], ["Y", 0.4702, 0.1772, 0.2594], ["Nb", 0.5473, 0.8094, 0.8648], ["O", 0.2621, 0.6113, 0.6798], ["O", 0.2176, 0.8128, 0.2286], ["O", 0.1656, 0.2107, 0.6687], ["Y", 0.8065, 0.531, 0.6044], ["O", 0.2168, 0.6887, 0.9657], ["Y", 0.0961, 0.6855, 0.1174], ["O", 0.3066, 0.2007, 0.0273], ["Y", 0.527, 0.4092, 0.5514], ["O", 0.0128, 0.2726, 0.864], ["O", 0.4365, 0.7663, 0.4943], ["Y", 0.7497, 0.0032, 0.6869], ["O", 0.1982, 0.8824, 0.6803], ["O", 0.4345, 0.7009, 0.2626], ["O", 0.2921, 0.921, 0.3969], ["O", 0.6701, 0.4674, 0.4427], ["Y", 0.3601, 0.5193, 0.223], ["O", 0.5349, 0.0447, 0.389], ["O", 0.94, 0.6072, 0.0158], ["O", 0.5624, 0.3673, 0.9243], ["O", 0.097, 0.0374, 0.1998], ["Y", 0.7669, 0.3091, 0.3741], ["O", 0.6647, 0.1988, 0.2434], ["O", 0.0312, 0.5017, 0.7013], ["O", 0.087, 0.0472, 0.8432], ["Nb", 0.93, 0.1149, 0.8682], ["O", 0.5484, 0.2481, 0.652], ["O", 0.2078, 0.6725, 0.4592], ["Nb", 0.3208, 0.7603, 0.3767], ["O", 0.3444, 0.3944, 0.6178], ["O", 0.8146, 0.6098, 0.7953], ["Y", 0.6701, 0.2984, 0.7787], ["O", 0.9166, 0.1272, 0.6863], ["O", 0.5588, 0.001, 0.6429], ["O", 0.074, 0.3152, 0.2757], ["O", 0.688, 0.6273, 0.2006], ["O", 0.3964, 0.8451, 0.8085], ["O", 0.7493, 0.1479, 0.8624], ["Y", 0.2662, 0.2329, 0.5039], ["O", 0.6442, 0.8322, 0.327], ["O", 0.4553, 0.2622, 0.4368], ["O", 0.7845, 0.9276, 0.5194], ["O", 0.9437, 0.6319, 0.2361], ["O", 0.4065, 0.5093, 0.0367], ["Y", 0.0199, 0.4951, 0.3521], ["Y", 0.2039, 0.214, 0.853], ["Y", 0.9286, 0.959, 0.1508], ["Y", 0.0771, 0.0242, 0.6341], ["O", 0.8717, 0.9556, 0.8349], ["Nb", 0.0589, 0.1644, 0.3121], ["Y", 0.6001, 0.665, 0.3946], ["O", 0.1585, 0.4201, 0.4846], ["Nb", 0.422, 0.3402, 0.0092], ["O", 0.4047, 0.5308, 0.4338], ["Nb", 0.3935, 0.051, 0.9933], ["O", 0.4207, 0.3447, 0.1806], ["O", 0.3492, 0.0718, 0.8425], ["Nb", 0.8246, 0.5508, 0.145], ["O", 0.4966, 0.6498, 0.8456], ["O", 0.0338, 0.7538, 0.8067], ["Y", 0.3222, 0.5742, 0.8676], ["O", 0.3088, 0.377, 0.8861], ["O", 0.7016, 0.16, 0.4994], ["O", 0.4138, 0.0033, 0.186], ["O", 0.6284, 0.4791, 0.6988], ["O", 0.9056, 0.3879, 0.4848], ["O", 0.6682, 0.8401, 0.7667], ["Y", 0.7222, 0.0106, 0.3529], ["O", 0.3618, 0.086, 0.5667], ["O", 0.2582, 0.9629, 0.0422], ["O", 0.8978, 0.1294, 0.3018], ["Y", 0.8718, 0.7704, 0.8938], ["Y", 0.7098, 0.1441, 0.065], ["Nb", 0.2567, 0.9786, 0.2303], ["O", 0.7421, 0.6972, 0.514], ["O", 0.904, 0.1157, 0.033], ["O", 0.5226, 0.9254, 0.9912], ["O", 0.8551, 0.4222, 0.2401], ["O", 0.9569, 0.641, 0.4966], ["Y", 0.9979, 0.3148, 0.6362]]}, "structure_after_r2scan": {"lattice_angstrom": [[11.442, -0.27, 0.375], [-0.27, 11.529, -0.099], [0.375, -0.099, 11.167]], "sites_fractional": [["O", 0.2555, 0.1403, 0.3144], ["Nb", 0.8865, 0.7894, 0.4548], ["Y", 0.5996, 0.7995, 0.1533], ["Y", 0.6485, 0.5707, 0.8819], ["O", 0.9323, 0.8187, 0.2941], ["O", 0.5144, 0.182, 0.037], ["O", 0.0076, 0.848, 0.0241], ["Nb", 0.5333, 0.1348, 0.5483], ["Nb", 0.2702, 0.5139, 0.5707], ["Y", 0.1685, 0.8539, 0.8932], ["O", 0.17, 0.5631, 0.2315], ["O", 0.8549, 0.3933, 0.7242], ["Y", 0.3821, 0.9203, 0.6426], ["Y", 0.939, 0.5136, 0.8569], ["O", 0.6736, 0.7544, 0.9671], ["O", 0.0751, 0.1651, 0.4741], ["O", 0.7346, 0.9452, 0.1482], ["O", 0.7749, 0.463, 0.9686], ["Y", 0.0977, 0.7136, 0.6283], ["O", 0.0047, 0.861, 0.5516], ["Y", 0.4753, 0.1774, 0.2626], ["Nb", 0.5454, 0.823, 0.8648], ["O", 0.2747, 0.6241, 0.6982], ["O", 0.2181, 0.8158, 0.2321], ["O", 0.1644, 0.2107, 0.665], ["Y", 0.8035, 0.5278, 0.5857], ["O", 0.1978, 0.6908, 0.9837], ["Y", 0.0725, 0.6913, 0.1432], ["O", 0.3019, 0.1979, 0.0287], ["Y", 0.5257, 0.4141, 0.5707], ["O", 0.0091, 0.2695, 0.8544], ["O", 0.4298, 0.788, 0.4989], ["Y", 0.7516, 0.0077, 0.673], ["O", 0.1948, 0.8817, 0.6874], ["O", 0.4303, 0.6997, 0.2669], ["O", 0.2794, 0.93, 0.4037], ["O", 0.6771, 0.4563, 0.4481], ["Y", 0.338, 0.5071, 0.2635], ["O", 0.5255, 0.0451, 0.4019], ["O", 0.9236, 0.6183, 0.0269], ["O", 0.5447, 0.3907, 0.9263], ["O", 0.1021, 0.0385, 0.1962], ["Y", 0.769, 0.298, 0.3654], ["O", 0.666, 0.1672, 0.2381], ["O", 0.0993, 0.4885, 0.6164], ["O", 0.0829, 0.0477, 0.8422], ["Nb", 0.9298, 0.1172, 0.864], ["O", 0.5693, 0.2584, 0.6669], ["O", 0.2179, 0.6621, 0.4589], ["Nb", 0.3227, 0.7724, 0.3818], ["O", 0.3343, 0.3883, 0.6359], ["O", 0.8183, 0.6254, 0.7826], ["Y", 0.6852, 0.3163, 0.8028], ["O", 0.9225, 0.122, 0.6772], ["O", 0.5575, 0.0156, 0.6581], ["O", 0.0567, 0.3164, 0.2621], ["O", 0.6755, 0.6182, 0.1949], ["O", 0.3912, 0.8579, 0.8288], ["O", 0.7521, 0.1517, 0.8557], ["Y", 0.2743, 0.2368, 0.498], ["O", 0.6362, 0.8236, 0.3316], ["O", 0.4716, 0.2664, 0.4468], ["O", 0.7988, 0.9231, 0.5004], ["O", 0.9254, 0.5703, 0.2497], ["O", 0.384, 0.5096, 0.0647], ["Y", 0.0493, 0.4929, 0.3761], ["Y", 0.2057, 0.2176, 0.8499], ["Y", 0.9293, 0.9619, 0.1542], ["Y", 0.0865, 0.0244, 0.6302], ["O", 0.8633, 0.952, 0.8197], ["Nb", 0.0615, 0.1697, 0.3081], ["Y", 0.5936, 0.6558, 0.4006], ["O", 0.2256, 0.4152, 0.4229], ["Nb", 0.4093, 0.349, 0.0231], ["O", 0.4249, 0.5429, 0.4667], ["Nb", 0.3949, 0.0602, 0.9823], ["O", 0.4135, 0.3421, 0.1968], ["O", 0.3553, 0.0862, 0.8306], ["Nb", 0.808, 0.5301, 0.1421], ["O", 0.4868, 0.6641, 0.8758], ["O", 0.0346, 0.712, 0.81], ["Y", 0.3138, 0.5784, 0.896], ["O", 0.2932, 0.3832, 0.9037], ["O", 0.707, 0.1491, 0.5], ["O", 0.414, 0.0067, 0.1839], ["O", 0.6364, 0.4883, 0.7058], ["O", 0.9078, 0.379, 0.4747], ["O", 0.6484, 0.8352, 0.7382], ["Y", 0.7055, 0.0045, 0.3522], ["O", 0.3624, 0.0953, 0.58], ["O", 0.2635, 0.9624, 0.0383], ["O", 0.9033, 0.1122, 0.3042], ["Y", 0.8717, 0.7812, 0.8952], ["Y", 0.6908, 0.1006, 0.051], ["Nb", 0.2547, 0.9794, 0.2318], ["O", 0.748, 0.6918, 0.4994], ["O", 0.8909, 0.104, 0.0298], ["O", 0.5455, 0.956, 0.9815], ["O", 0.7887, 0.3818, 0.1929], ["O", 0.9628, 0.6423, 0.5006], ["Y", 0.9959, 0.3003, 0.6274]]}, "run_times": ["r²SCAN and HSE06 on the channel's crystal in our DFT code (8 atoms): 8 s on 16 vCPUs (Intel Xeon).", "melt, quench and vibrations of the glass with PET-MAD, 6 runs (101 atoms): 1,978 to 2,831 s each on 4 vCPUs (AMD EPYC).", "r²SCAN relaxation of the glass in our DFT code, 6 runs (101 atoms): 98 to 548 s each on 16 vCPUs (AMD EPYC, Intel Xeon).", "levels of the glass in our DFT code, once with HSE06 and twice with dielectric-dependent PBE0, 6 runs (101 atoms): 215 to 420 s each on 16 vCPUs (AMD EPYC, Intel Xeon).", "melt and quench of the insulator on the channel with PET-MAD, 10 runs (275 atoms): 1,303 to 2,645 s each on 16 vCPUs (AMD EPYC).", "r²SCAN relaxation of the stack in our DFT code, 10 runs (371 atoms): 199 to 334 s each on 16 vCPUs (AMD EPYC, Intel Xeon)."]}